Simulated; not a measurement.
{"material": "Cr(110) on Zr-ended ZrB₂(0001) (aluminium diboride structure)", "family": "metal films on borides", "design": {"metal": "Cr(110)", "substrate": "ZrB2(0001):Zr"}, "interface": "Cr(110) on Zr-ended ZrB₂(0001) (aluminium diboride structure)", "metal_structure": "bcc", "model": "A clean film on a clean face, at 0 K. It is strained to a common cell with at least six of its atoms to a layer, and never to a smaller one or a multiple of that, even where the two lattices match, so it usually meets the face at many different sites. The work of adhesion is the work to part them, or twice the metal's surface energy if that is less. The contact angle follows from it by the Young–Dupré equation.", "method": "r²SCAN+rVV10 with PAW at 450 eV, in our DFT code. The learned potential PET-MAD searched for the face's reconstruction and the film's placing, and DFT relaxed the lowest that it found, with the ceramic's lower half held and the film's outer layers rigid. There is no dipole correction. Each material's crystal and surface energy, and an insulator's band edges, were calculated once beforehand, and aren't among this design's timed runs.", "check_against_measurements": {"summary": "The work of adhesion was compared with published wetting, mostly read at second hand (Samsonov 1973, Passerone 2006 and 2007, and others). Nearly all is of liquid drops, whose works were divided by 0.78, the median ratio of the liquids' measured tensions to the calculated surface energies. On 18 pairs, changes were 1.21 J/m² off, against 1.36 for predicting none. All 18 were calculated to wet fully, though 13 were measured at over 90°, perhaps on oxidised faces. Each value is then twice the metal's surface energy, whatever the substrate. With one disputed pair, Cu on TiB₂, the method is no better than predicting no change. The height is unchecked. Those pairs are all on TiB₂, ZrB₂ and HfB₂, so the other borides are unchecked, as are films of Sb, Bi and compounds.", "properties": {"work of adhesion": {"bar": "missed, with an error in a change of 1.21 J/m² where at most 0.45 was allowed, and 55% of signs right where 80% were needed", "least_change_taken_as_resolved": "1.3 J/m²"}}}, "known_limit": "The work to part is the strained film's, while the metal's surface energy is the unstrained one. The contact angle, the cap on the work of adhesion and any interface energy therefore mix the two, and may be biased where the strain changes the film's area by over 5%, as it does in this cell. The size of that bias wasn't calculated.", "warnings": ["This method makes chromium far too magnetic, with 2.4 to 2.8 μB inside test films and a lattice constant of 2.945 Å in our DFT code, and 2.7 μB and 2.950 Å for the crystal in VASP, against a measured 0.62 μB and 2.884 Å (as quoted by Harris-Lee et al. 2021, arXiv:2103.02532). Held nonmagnetic, in cells of other strains, its surface energy was a quarter higher, and its work to part about 0.1 J/m² higher on three oxides and 1.0 higher on one nitride. So its values needn't be real chromium's.", "The pair was screened for reactions by a potential with no spin, which can miss this metal's."], "work_of_adhesion_J_per_m2": 4.65, "work_to_part_J_per_m2": 4.65, "work_to_part_before_sides_relax_J_per_m2": 4.7, "work_to_part_by_PET_MAD_J_per_m2": 4.63, "given_back_as_sides_relax_J_per_m2": {"film": 0.03, "ceramic": 0.01}, "contact_angle_degrees": 61, "metal_surface_energy_J_per_m2": 3.13, "ceramic_surface_energy_mean_of_both_faces_J_per_m2": 4.35, "first_layer_above_highest_ceramic_atom_angstrom": 2.56, "first_layer_to_nearest_ceramic_atom": {"Cr–B": {"least_angstrom": 4.23, "mean_angstrom": 4.35, "film_atoms": 12, "film_atoms_near_the_least": 12, "near_means_within_angstrom": 0.35}, "Cr–Zr": {"least_angstrom": 2.71, "mean_angstrom": 2.83, "film_atoms": 12, "film_atoms_near_the_least": 12, "near_means_within_angstrom": 0.35}}, "in_the_top_angstrom_of_a_cell_of_the_bare_face": "1 Zr", "area_angstrom2": 69.4, "film_principal_strains": [0.0129, -0.0696], "angle_as_laid_between_film_shortest_in_plane_bond_and_face_shortest_repeat_degrees": 27.0, "k_mesh": [5, 2, 1], "structure_relaxed_by_PET_MAD": {"cell_angstrom": [[-0.0, 5.48, 0.0], [-12.656, 0.0, 0.0], [0.0, 0.0, 28.258]], "elements": ["B", "B", "B", "B", "B", "B", "B", "B", "B", "B", "B", "B", "B", "B", "B", "B", "Zr", "Zr", "Zr", "Zr", "Zr", "Zr", "Zr", "Zr", "B", "B", "B", "B", "B", "B", "B", "B", "B", "B", "B", "B", "B", "B", "B", "B", "Zr", "Zr", "Zr", "Zr", "Zr", "Zr", "Zr", "Zr", "B", "B", "B", "B", "B", "B", "B", "B", "B", "B", "B", "B", "B", "B", "B", "B", "Zr", "Zr", "Zr", "Zr", "Zr", "Zr", "Zr", "Zr", "Cr", "Cr", "Cr", "Cr", "Cr", "Cr", "Cr", "Cr", "Cr", "Cr", "Cr", "Cr", "Cr", "Cr", "Cr", "Cr", "Cr", "Cr", "Cr", "Cr", "Cr", "Cr", "Cr", "Cr", "Cr", "Cr", "Cr", "Cr", "Cr", "Cr", "Cr", "Cr", "Cr", "Cr", "Cr", "Cr", "Cr", "Cr", "Cr", "Cr", "Cr", "Cr", "Cr", "Cr", "Cr", "Cr", "Cr", "Cr"], "positions_angstrom": [[-9.491, 1.827, 5.5], [-11.073, 4.567, 5.5], [-6.327, 1.827, 5.5], [-7.909, 4.567, 5.5], [-3.163, 1.827, 5.5], [-4.745, 4.567, 5.5], [-12.654, 1.827, 5.5], [-1.581, 4.567, 5.5], [-7.91, 0.914, 5.5], [-9.492, 3.654, 5.5], [-4.747, 0.914, 5.5], [-6.328, 3.654, 5.5], [-1.583, 0.914, 5.5], [-3.165, 3.654, 5.5], [-11.074, 0.914, 5.5], [-0.001, 3.654, 5.5], [-9.492, 0.0, 7.142], [-11.074, 2.74, 7.142], [-6.328, 0.0, 7.142], [-7.91, 2.74, 7.142], [-3.164, 0.0, 7.142], [-4.746, 2.74, 7.142], [-12.656, 0.0, 7.142], [-1.582, 2.74, 7.142], [-9.492, 1.827, 8.954], [-11.074, 4.567, 8.954], [-6.328, 1.827, 8.954], [-7.91, 4.567, 8.954], [-3.164, 1.827, 8.954], [-4.746, 4.567, 8.954], [-0.0, 1.827, 8.954], [-1.582, 4.567, 8.954], [-7.91, 0.913, 8.954], [-9.492, 3.653, 8.954], [-4.746, 0.913, 8.954], [-6.328, 3.653, 8.954], [-1.582, 0.913, 8.954], [-3.164, 3.653, 8.954], [-11.074, 0.913, 8.954], [0.0, 3.653, 8.954], [-9.491, 0.001, 10.733], [-11.074, 2.741, 10.729], [-6.328, 0.001, 10.732], [-7.91, 2.738, 10.735], [-3.164, 0.001, 10.732], [-4.746, 2.741, 10.729], [-0.0, 0.001, 10.732], [-1.582, 2.745, 10.735], [-9.488, 1.82, 12.51], [-11.081, 4.57, 12.507], [-6.331, 1.821, 12.51], [-7.909, 4.564, 12.512], [-3.168, 1.833, 12.508], [-4.738, 4.57, 12.506], [-12.65, 1.834, 12.509], [-1.582, 4.566, 12.516], [-7.909, 0.917, 12.515], [-9.495, 3.649, 12.509], [-4.752, 0.912, 12.506], [-6.322, 3.648, 12.508], [-1.581, 0.918, 12.511], [-3.16, 3.662, 12.51], [-11.065, 0.913, 12.506], [-0.002, 3.662, 12.51], [-9.485, -0.042, 14.26], [-11.071, 2.743, 14.243], [-6.33, -0.041, 14.26], [-7.908, 2.775, 14.272], [-3.157, 0.047, 14.26], [-4.744, 2.741, 14.243], [-0.003, 0.046, 14.26], [-1.581, 2.709, 14.272], [-7.897, 1.909, 16.786], [-3.624, 1.991, 16.732], [-12.177, 1.989, 16.734], [-7.903, 4.725, 16.7], [-3.76, 4.688, 16.75], [-12.037, 4.688, 16.749], [-9.948, 3.481, 16.732], [-5.851, 3.483, 16.734], [-1.569, 3.568, 16.784], [-10.087, 0.783, 16.753], [-5.711, 0.783, 16.752], [-1.574, 0.753, 16.7], [-10.028, 2.037, 18.699], [-5.771, 2.038, 18.7], [-1.573, 2.039, 18.703], [-9.987, 4.778, 18.701], [-5.814, 4.779, 18.7], [-1.571, 4.779, 18.687], [-7.9, 3.431, 18.705], [-3.701, 3.433, 18.698], [-12.098, 3.432, 18.698], [-7.899, 0.692, 18.688], [-3.659, 0.692, 18.699], [-12.141, 0.69, 18.699], [-7.9, 2.049, 20.675], [-3.682, 2.049, 20.675], [-12.119, 2.049, 20.675], [-7.9, 4.789, 20.675], [-3.682, 4.789, 20.675], [-12.119, 4.789, 20.675], [-10.01, 3.419, 20.676], [-5.791, 3.419, 20.676], [-1.572, 3.419, 20.676], [-10.01, 0.679, 20.676], [-5.791, 0.679, 20.676], [-1.572, 0.679, 20.676], [-10.01, 2.049, 22.758], [-5.791, 2.049, 22.758], [-1.572, 2.049, 22.758], [-10.01, 4.789, 22.758], [-5.791, 4.789, 22.758], [-1.572, 4.789, 22.758], [-7.9, 3.419, 22.758], [-3.682, 3.419, 22.758], [-12.119, 3.419, 22.758], [-7.9, 0.679, 22.758], [-3.682, 0.679, 22.758], [-12.119, 0.679, 22.758]]}, "structure_relaxed_by_DFT": {"cell_angstrom": [[-0.0, 5.48, 0.0], [-12.656, 0.0, 0.0], [0.0, 0.0, 28.258]], "elements": ["B", "B", "B", "B", "B", "B", "B", "B", "B", "B", "B", "B", "B", "B", "B", "B", "Zr", "Zr", "Zr", "Zr", "Zr", "Zr", "Zr", "Zr", "B", "B", "B", "B", "B", "B", "B", "B", "B", "B", "B", "B", "B", "B", "B", "B", "Zr", "Zr", "Zr", "Zr", "Zr", "Zr", "Zr", "Zr", "B", "B", "B", "B", "B", "B", "B", "B", "B", "B", "B", "B", "B", "B", "B", "B", "Zr", "Zr", "Zr", "Zr", "Zr", "Zr", "Zr", "Zr", "Cr", "Cr", "Cr", "Cr", "Cr", "Cr", "Cr", "Cr", "Cr", "Cr", "Cr", "Cr", "Cr", "Cr", "Cr", "Cr", "Cr", "Cr", "Cr", "Cr", "Cr", "Cr", "Cr", "Cr", "Cr", "Cr", "Cr", "Cr", "Cr", "Cr", "Cr", "Cr", "Cr", "Cr", "Cr", "Cr", "Cr", "Cr", "Cr", "Cr", "Cr", "Cr", "Cr", "Cr", "Cr", "Cr", "Cr", "Cr"], "positions_angstrom": [[-9.491, 1.827, 5.5], [-11.073, 4.567, 5.5], [-6.327, 1.827, 5.5], [-7.909, 4.567, 5.5], [-3.163, 1.827, 5.5], [-4.745, 4.567, 5.5], [-12.654, 1.827, 5.5], [-1.581, 4.567, 5.5], [-7.91, 0.914, 5.5], [-9.492, 3.654, 5.5], [-4.747, 0.914, 5.5], [-6.328, 3.654, 5.5], [-1.583, 0.914, 5.5], [-3.165, 3.654, 5.5], [-11.074, 0.914, 5.5], [-0.001, 3.654, 5.5], [-9.492, 0.0, 7.142], [-11.074, 2.74, 7.142], [-6.328, 0.0, 7.142], [-7.91, 2.74, 7.142], [-3.164, 0.0, 7.142], [-4.746, 2.74, 7.142], [-12.656, 0.0, 7.142], [-1.582, 2.74, 7.142], [-9.492, 1.827, 8.954], [-11.074, 4.567, 8.954], [-6.328, 1.827, 8.954], [-7.91, 4.567, 8.954], [-3.164, 1.827, 8.954], [-4.746, 4.567, 8.954], [0.0, 1.827, 8.954], [-1.582, 4.567, 8.954], [-7.91, 0.913, 8.954], [-9.492, 3.653, 8.954], [-4.746, 0.913, 8.954], [-6.328, 3.653, 8.954], [-1.582, 0.913, 8.954], [-3.164, 3.653, 8.954], [-11.074, 0.913, 8.954], [0.0, 3.653, 8.954], [-9.492, 0.001, 10.733], [-11.074, 2.74, 10.732], [-6.327, 0.001, 10.733], [-7.91, 2.738, 10.735], [-3.164, -0.002, 10.733], [-4.746, 2.74, 10.732], [0.0, -0.002, 10.733], [-1.582, 2.742, 10.735], [-9.492, 1.826, 12.504], [-11.077, 4.567, 12.5], [-6.328, 1.826, 12.504], [-7.91, 4.568, 12.506], [-3.168, 1.828, 12.505], [-4.742, 4.567, 12.5], [-12.652, 1.828, 12.505], [-1.582, 4.564, 12.51], [-7.91, 0.916, 12.51], [-9.496, 3.652, 12.505], [-4.75, 0.913, 12.5], [-6.324, 3.652, 12.505], [-1.582, 0.912, 12.507], [-3.164, 3.654, 12.505], [-11.07, 0.913, 12.5], [-0.0, 3.654, 12.504], [-9.498, -0.014, 14.218], [-11.074, 2.74, 14.219], [-6.322, -0.013, 14.218], [-7.91, 2.761, 14.22], [-3.17, 0.014, 14.218], [-4.746, 2.74, 14.219], [0.006, 0.013, 14.218], [-1.582, 2.719, 14.221], [-7.9, 1.983, 16.82], [-3.638, 2.03, 16.754], [-12.164, 2.03, 16.756], [-7.901, 4.77, 16.733], [-3.725, 4.748, 16.802], [-12.075, 4.75, 16.801], [-9.966, 3.443, 16.755], [-5.836, 3.443, 16.757], [-1.572, 3.49, 16.821], [-10.053, 0.725, 16.803], [-5.747, 0.724, 16.802], [-1.574, 0.704, 16.734], [-10.015, 2.051, 18.887], [-5.786, 2.051, 18.887], [-1.573, 2.048, 18.882], [-10.003, 4.788, 18.884], [-5.798, 4.788, 18.884], [-1.573, 4.792, 18.889], [-7.901, 3.425, 18.881], [-3.687, 3.422, 18.887], [-12.114, 3.422, 18.887], [-7.9, 0.681, 18.889], [-3.675, 0.684, 18.884], [-12.126, 0.684, 18.884], [-7.9, 2.051, 20.989], [-3.682, 2.051, 20.989], [-12.119, 2.051, 20.989], [-7.9, 4.792, 20.989], [-3.682, 4.792, 20.989], [-12.119, 4.792, 20.989], [-10.01, 3.422, 20.989], [-5.791, 3.422, 20.989], [-1.573, 3.422, 20.989], [-10.01, 0.681, 20.989], [-5.791, 0.681, 20.989], [-1.573, 0.681, 20.989], [-10.01, 2.051, 23.071], [-5.791, 2.051, 23.071], [-1.573, 2.051, 23.071], [-10.01, 4.792, 23.071], [-5.791, 4.792, 23.071], [-1.573, 4.792, 23.071], [-7.9, 3.422, 23.071], [-3.682, 3.422, 23.071], [-12.119, 3.422, 23.071], [-7.9, 0.681, 23.071], [-3.682, 0.681, 23.071], [-12.119, 0.681, 23.071]]}, "run_times": ["search of a film's placings with PET-MAD (120 atoms): 65 s on 16 vCPUs (AMD EPYC).", "r²SCAN+rVV10 relaxation of a slab in our DFT code (120 atoms): 1,125 s on 60 vCPUs (Intel Xeon).", "r²SCAN+rVV10 relaxation of a slab in our DFT code, 5 runs (48 to 72 atoms): 38 to 192 s each on 16 vCPUs (AMD EPYC, Intel Xeon)."]}